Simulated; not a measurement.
{"material": "Sb(0001) on InTaO₄(010) (wolframite structure)", "family": "metal films on oxides and halides", "design": {"metal": "Sb(0001)", "substrate": "InTaO4(010)"}, "interface": "Sb(0001) on InTaO₄(010) (wolframite structure)", "metal_structure": "α-arsenic", "model": "A clean film on a clean face, at 0 K. It is strained to a common cell with at least six of its atoms to a layer, and never to a smaller one or a multiple of that, even where the two lattices match, so it usually meets the face at many different sites. The work of adhesion is the work to part them, or twice the metal's surface energy if that is less. The contact angle follows from it by the Young–Dupré equation.", "method": "r²SCAN+rVV10 with PAW at 450 eV, in the DFT code. The learned potential PET-MAD searched for the face's reconstruction and the film's placing, and DFT relaxed the lowest that it found, with the ceramic's lower half held and the film's outer layers rigid. There is no dipole correction. Each material's crystal and surface energy, and an insulator's band edges, were calculated once beforehand, and aren't among this design's timed runs.", "check_against_measurements": {"summary": "The work of adhesion was compared with published wetting, mostly read at second hand (Harding 1970, Ogino 1973, Li 1992, Gladkikh 2015, and others). Nearly all is of liquid drops, whose works were divided by 0.78, the median ratio of the liquids' measured tensions to the calculated surface energies. On 46 pairs, changes were 0.73 J/m² off, against 0.84 for predicting none, but changes of substrate alone were no better than predicting none, and Fe, Co and Ni on silica came out about 1 J/m² too low. So the least change is supported only for a change of metal. A single contact angle, fitted to all pairs, does better, at 0.60. Pairs that reacted in the laboratory were left out, though some are allowed here, such as Ti on MgO. The angle was not scored, and the height and the barrier are unchecked. Three pairs that were found later, on Y₂O₃ and BaTiO₃, were missed by 0.4 to 0.6 J/m², and leave those figures nearly as they are. Only 16 of the listed crystals were compared, so the rest are unchecked, as are films of Sb, Bi and compounds.", "properties": {"work of adhesion": {"bar": "missed, with an error in a change of 0.73 J/m² where at most 0.45 was allowed, and 73% of signs right where 80% were needed", "least_change_taken_as_resolved": "0.8 J/m²"}}, "failed": {"a work of adhesion's change between two substrates": "an error in a change of 0.68 J/m², against a bar of 0.45 and 0.60 for predicting no change"}}, "warnings": ["There is no Hubbard U, and no spin unless the metal is a magnet, so electrons that pass to the oxide's cations are poorly described."], "work_of_adhesion_J_per_m2": 0.49, "work_to_part_J_per_m2": 0.49, "work_to_part_before_sides_relax_J_per_m2": 0.55, "work_to_part_by_PET_MAD_J_per_m2": 0.23, "given_back_as_sides_relax_J_per_m2": {"film": 0.02, "ceramic": 0.05}, "contact_angle_degrees": 51, "metal_surface_energy_J_per_m2": 0.3, "ceramic_surface_energy_mean_of_both_faces_J_per_m2": 1.17, "first_layer_above_highest_ceramic_atom_angstrom": 2.38, "first_layer_to_nearest_ceramic_atom": {"Sb–O": {"least_angstrom": 2.94, "mean_angstrom": 3.12, "film_atoms": 8, "film_atoms_near_the_least": 8, "near_means_within_angstrom": 0.35}, "Sb–In": {"least_angstrom": 3.29, "mean_angstrom": 3.44, "film_atoms": 8, "film_atoms_near_the_least": 7, "near_means_within_angstrom": 0.35}, "Sb–Ta": {"least_angstrom": 4.0, "mean_angstrom": 4.12, "film_atoms": 8, "film_atoms_near_the_least": 8, "near_means_within_angstrom": 0.35}}, "in_the_top_angstrom_of_a_cell_of_the_bare_face": "2 O and 1 In", "area_angstrom2": 124.5, "film_principal_strains": [0.02, -0.0595], "angle_as_laid_between_film_shortest_in_plane_bond_and_face_shortest_repeat_degrees": 8.6, "k_mesh": [3, 2, 1], "electron_barrier_with_HSE06_edges_eV": 2.16, "ceramic_HSE06_gap_on_its_mesh_eV": 5.46, "barrier_range_over_the_middle_atoms_eV": 0.07, "barrier_definition": "The bulk's HSE06 conduction edge, lined up on the electrostatic potential at the slab's middle atoms, less the slab's r²SCAN+rVV10 Fermi level. The range is the span of those atoms' line-ups. That span is between single sites of a thin, relaxed slab, and isn't the mean's error. In 173 test designs the innermost atoms alone moved the mean by at most about 0.25 eV.", "bulk_HSE06_and_r2SCAN_edges_seconds_on_16_CPUs": 35, "crystals": ["InTaO₄ is indexed in P2/c, with a = 4.831 Å, b = 5.777 Å, c = 5.155 Å, β = 91.3°, as DFT relaxed it. It started from the Crystallography Open Database's entry 4329321, which PET-MAD relaxed first.", "Sb is indexed in R-3m, with a = 4.328 Å, c = 11.344 Å, as DFT relaxed it. It started from the Crystallography Open Database's entry 9009655, which PET-MAD relaxed first."], "structure_relaxed_by_PET_MAD": {"cell_angstrom": [[5.374, -9.66, 0.0], [10.2, 4.83, 0.0], [0.0, 0.0, 33.028]], "elements": ["O", "O", "O", "O", "O", "O", "O", "O", "O", "O", "In", "In", "In", "In", "In", "Ta", "Ta", "Ta", "Ta", "Ta", "O", "O", "O", "O", "O", "O", "O", "O", "O", "O", "O", "O", "O", "O", "O", "O", "O", "O", "O", "O", "Ta", "Ta", "Ta", "Ta", "Ta", "In", "In", "In", "In", "In", "O", "O", "O", "O", "O", "O", "O", "O", "O", "O", "O", "O", "O", "O", "O", "O", "O", "O", "O", "O", "In", "In", "In", "In", "In", "Ta", "Ta", "Ta", "Ta", "Ta", "O", "O", "O", "O", "O", "O", "O", "O", "O", "O", "O", "O", "O", "O", "O", "O", "O", "O", "O", "O", "Ta", "Ta", "Ta", "Ta", "Ta", "In", "In", "In", "In", "In", "O", "O", "O", "O", "O", "O", "O", "O", "O", "O", "Sb", "Sb", "Sb", "Sb", "Sb", "Sb", "Sb", "Sb", "Sb", "Sb", "Sb", "Sb", "Sb", "Sb", "Sb", "Sb", "Sb", "Sb", "Sb", "Sb", "Sb", "Sb", "Sb", "Sb", "Sb", "Sb", "Sb", "Sb", "Sb", "Sb", "Sb", "Sb", "Sb", "Sb", "Sb", "Sb", "Sb", "Sb", "Sb", "Sb", "Sb", "Sb", "Sb", "Sb", "Sb", "Sb", "Sb", "Sb"], "positions_angstrom": [[8.126, -3.574, 5.5], [2.971, -3.574, 5.5], [8.016, 1.256, 5.5], [2.862, 1.256, 5.5], [13.281, -3.574, 5.5], [10.029, -1.253, 5.501], [4.875, -1.253, 5.501], [9.92, 3.577, 5.501], [10.139, -6.083, 5.501], [4.984, -6.083, 5.501], [6.555, -4.828, 6.025], [11.601, 0.001, 6.025], [6.446, 0.001, 6.025], [1.291, 0.001, 6.025], [11.71, -4.828, 6.025], [9.078, -2.413, 6.626], [3.923, -2.413, 6.626], [8.968, 2.416, 6.626], [9.187, -7.243, 6.626], [4.032, -7.243, 6.626], [5.506, -3.476, 7.151], [10.552, 1.354, 7.151], [5.397, 1.354, 7.151], [5.616, -8.306, 7.151], [10.661, -3.476, 7.151], [7.493, -1.352, 7.151], [2.338, -1.352, 7.151], [7.384, 3.478, 7.151], [7.603, -6.182, 7.151], [12.648, -1.352, 7.151], [10.034, -1.372, 8.292], [4.879, -1.372, 8.292], [9.924, 3.458, 8.292], [10.143, -6.201, 8.292], [4.988, -6.201, 8.292], [8.119, -3.458, 8.292], [2.964, -3.458, 8.292], [8.01, 1.372, 8.292], [8.229, -8.287, 8.292], [13.274, -3.458, 8.292], [6.499, -2.415, 8.741], [1.344, -2.415, 8.741], [6.39, 2.414, 8.741], [6.608, -7.245, 8.741], [11.654, -2.415, 8.741], [9.13, -4.83, 9.555], [3.976, -4.83, 9.555], [9.021, -0.0, 9.555], [3.866, -0.0, 9.555], [14.285, -4.83, 9.555], [7.249, -1.162, 9.925], [2.095, -1.162, 9.925], [12.514, -5.992, 9.925], [7.359, -5.992, 9.925], [12.404, -1.162, 9.925], [5.747, -3.668, 9.925], [10.792, 1.162, 9.925], [5.638, 1.162, 9.925], [5.857, -8.497, 9.925], [10.902, -3.668, 9.925], [8.324, -3.674, 11.296], [3.17, -3.666, 11.292], [8.217, 1.154, 11.302], [3.058, 1.159, 11.284], [13.482, -3.673, 11.305], [9.828, -1.168, 11.292], [4.667, -1.158, 11.297], [9.718, 3.667, 11.301], [9.934, -5.994, 11.282], [4.778, -5.988, 11.308], [6.552, -4.829, 11.638], [11.601, -0.004, 11.64], [6.444, -0.004, 11.635], [1.29, 0.002, 11.638], [11.707, -4.839, 11.634], [9.08, -2.421, 12.472], [3.911, -2.408, 12.475], [8.965, 2.413, 12.476], [9.184, -7.248, 12.465], [4.03, -7.248, 12.482], [5.549, -3.441, 12.914], [10.589, 1.365, 12.921], [5.44, 1.37, 12.908], [5.666, -8.274, 12.917], [10.706, -3.471, 12.918], [7.448, -1.381, 12.92], [2.278, -1.377, 12.92], [7.332, 3.435, 12.908], [7.553, -6.205, 12.917], [12.598, -1.39, 12.918], [10.057, -1.371, 14.065], [4.878, -1.349, 14.107], [9.922, 3.467, 14.102], [10.161, -6.189, 14.055], [4.987, -6.187, 14.129], [8.108, -3.482, 14.101], [2.926, -3.487, 14.057], [8.006, 1.344, 14.119], [8.206, -8.316, 14.06], [13.273, -3.49, 14.108], [6.494, -2.414, 14.536], [1.326, -2.428, 14.545], [6.389, 2.405, 14.536], [6.608, -7.247, 14.542], [11.661, -2.434, 14.542], [9.158, -4.851, 15.239], [3.936, -4.804, 15.26], [9.046, -0.042, 15.25], [3.836, 0.015, 15.27], [14.286, -4.845, 15.305], [7.403, -1.257, 15.734], [2.254, -1.305, 15.727], [12.614, -6.059, 15.712], [7.556, -6.118, 15.724], [12.54, -1.258, 15.718], [5.591, -3.584, 15.703], [10.628, 1.242, 15.746], [5.458, 1.28, 15.721], [5.747, -8.441, 15.72], [10.734, -3.563, 15.741], [2.356, 0.844, 18.081], [5.964, -0.384, 18.154], [9.287, 2.828, 18.031], [6.884, -4.526, 18.145], [9.968, -1.534, 18.09], [3.055, -3.492, 18.107], [10.664, -5.791, 18.199], [13.888, -2.834, 18.1], [4.553, 1.516, 19.788], [8.415, 0.365, 19.541], [1.474, -1.531, 19.529], [9.187, -3.886, 19.753], [12.328, -0.942, 19.619], [5.299, -2.745, 19.745], [13.084, -5.129, 19.695], [6.079, -6.971, 19.564], [-0.127, 0.502, 22.236], [3.766, -0.705, 22.236], [6.92, 2.314, 22.236], [4.506, -4.931, 22.236], [7.66, -1.912, 22.236], [10.813, 1.106, 22.236], [8.4, -6.139, 22.236], [11.553, -3.12, 22.236], [2.222, 1.106, 23.746], [6.115, -0.101, 23.746], [9.268, 2.917, 23.746], [6.855, -4.327, 23.746], [10.009, -1.309, 23.746], [2.962, -3.12, 23.746], [10.749, -5.535, 23.746], [13.902, -2.516, 23.746], [4.57, 1.71, 26.018], [8.464, 0.502, 26.018], [1.417, -1.309, 26.018], [9.204, -3.724, 26.018], [12.358, -0.705, 26.018], [5.311, -2.516, 26.018], [13.098, -4.931, 26.018], [6.051, -6.742, 26.018], [-0.127, 0.502, 27.528], [3.766, -0.705, 27.528], [6.92, 2.314, 27.528], [4.506, -4.931, 27.528], [7.66, -1.912, 27.528], [10.813, 1.106, 27.528], [8.4, -6.139, 27.528], [11.553, -3.12, 27.528]]}, "structure_relaxed_by_DFT": {"cell_angstrom": [[5.374, -9.66, 0.0], [10.2, 4.83, 0.0], [0.0, 0.0, 33.028]], "elements": ["O", "O", "O", "O", "O", "O", "O", "O", "O", "O", "In", "In", "In", "In", "In", "Ta", "Ta", "Ta", "Ta", "Ta", "O", "O", "O", "O", "O", "O", "O", "O", "O", "O", "O", "O", "O", "O", "O", "O", "O", "O", "O", "O", "Ta", "Ta", "Ta", "Ta", "Ta", "In", "In", "In", "In", "In", "O", "O", "O", "O", "O", "O", "O", "O", "O", "O", "O", "O", "O", "O", "O", "O", "O", "O", "O", "O", "In", "In", "In", "In", "In", "Ta", "Ta", "Ta", "Ta", "Ta", "O", "O", "O", "O", "O", "O", "O", "O", "O", "O", "O", "O", "O", "O", "O", "O", "O", "O", "O", "O", "Ta", "Ta", "Ta", "Ta", "Ta", "In", "In", "In", "In", "In", "O", "O", "O", "O", "O", "O", "O", "O", "O", "O", "Sb", "Sb", "Sb", "Sb", "Sb", "Sb", "Sb", "Sb", "Sb", "Sb", "Sb", "Sb", "Sb", "Sb", "Sb", "Sb", "Sb", "Sb", "Sb", "Sb", "Sb", "Sb", "Sb", "Sb", "Sb", "Sb", "Sb", "Sb", "Sb", "Sb", "Sb", "Sb", "Sb", "Sb", "Sb", "Sb", "Sb", "Sb", "Sb", "Sb", "Sb", "Sb", "Sb", "Sb", "Sb", "Sb", "Sb", "Sb"], "positions_angstrom": [[8.126, -3.574, 5.5], [2.971, -3.574, 5.5], [8.016, 1.256, 5.5], [2.862, 1.256, 5.5], [13.281, -3.574, 5.5], [10.029, -1.253, 5.501], [4.875, -1.253, 5.501], [9.92, 3.577, 5.501], [10.139, -6.083, 5.501], [4.984, -6.083, 5.501], [6.555, -4.828, 6.025], [11.601, 0.001, 6.025], [6.446, 0.001, 6.025], [1.291, 0.001, 6.025], [11.71, -4.828, 6.025], [9.078, -2.413, 6.626], [3.923, -2.413, 6.626], [8.968, 2.416, 6.626], [9.187, -7.243, 6.626], [4.032, -7.243, 6.626], [5.506, -3.476, 7.151], [10.552, 1.354, 7.151], [5.397, 1.354, 7.151], [5.616, -8.306, 7.151], [10.661, -3.476, 7.151], [7.493, -1.352, 7.151], [2.338, -1.352, 7.151], [7.384, 3.478, 7.151], [7.603, -6.182, 7.151], [12.648, -1.352, 7.151], [10.034, -1.372, 8.292], [4.879, -1.372, 8.292], [9.924, 3.458, 8.292], [10.143, -6.201, 8.292], [4.988, -6.201, 8.292], [8.119, -3.458, 8.292], [2.964, -3.458, 8.292], [8.01, 1.372, 8.292], [8.229, -8.287, 8.292], [13.274, -3.458, 8.292], [6.499, -2.415, 8.741], [1.344, -2.415, 8.741], [6.39, 2.414, 8.741], [6.608, -7.245, 8.741], [11.654, -2.415, 8.741], [9.13, -4.83, 9.555], [3.976, -4.83, 9.555], [9.021, -0.0, 9.555], [3.866, -0.0, 9.555], [14.285, -4.83, 9.555], [7.249, -1.162, 9.925], [2.095, -1.162, 9.925], [12.514, -5.992, 9.925], [7.359, -5.992, 9.925], [12.404, -1.162, 9.925], [5.747, -3.668, 9.925], [10.792, 1.162, 9.925], [5.638, 1.162, 9.925], [5.857, -8.497, 9.925], [10.902, -3.668, 9.925], [8.327, -3.673, 11.282], [3.172, -3.664, 11.272], [8.22, 1.155, 11.289], [3.06, 1.163, 11.267], [13.485, -3.671, 11.288], [9.83, -1.174, 11.274], [4.671, -1.162, 11.278], [9.721, 3.659, 11.284], [9.935, -6.0, 11.265], [4.781, -5.995, 11.293], [6.554, -4.832, 11.651], [11.603, -0.005, 11.654], [6.445, -0.007, 11.648], [1.293, 0.0, 11.651], [11.707, -4.84, 11.647], [9.085, -2.423, 12.473], [3.917, -2.412, 12.471], [8.972, 2.41, 12.478], [9.188, -7.25, 12.466], [4.036, -7.254, 12.483], [5.551, -3.446, 12.902], [10.591, 1.363, 12.914], [5.443, 1.371, 12.898], [5.666, -8.282, 12.911], [10.709, -3.468, 12.908], [7.456, -1.385, 12.908], [2.289, -1.379, 12.906], [7.344, 3.438, 12.896], [7.559, -6.211, 12.908], [12.61, -1.388, 12.907], [10.068, -1.357, 14.041], [4.889, -1.346, 14.081], [9.939, 3.476, 14.081], [10.166, -6.175, 14.03], [5.0, -6.19, 14.113], [8.115, -3.487, 14.088], [2.933, -3.493, 14.031], [8.013, 1.346, 14.109], [8.217, -8.325, 14.046], [13.274, -3.495, 14.087], [6.502, -2.414, 14.538], [1.338, -2.424, 14.547], [6.395, 2.414, 14.534], [6.618, -7.253, 14.547], [11.667, -2.43, 14.545], [9.166, -4.854, 15.267], [3.941, -4.803, 15.263], [9.061, -0.04, 15.27], [3.855, 0.011, 15.288], [14.295, -4.842, 15.316], [7.407, -1.254, 15.715], [2.275, -1.304, 15.712], [12.612, -6.042, 15.692], [7.564, -6.129, 15.719], [12.544, -1.251, 15.701], [5.593, -3.585, 15.687], [10.656, 1.24, 15.735], [5.458, 1.298, 15.709], [5.76, -8.449, 15.716], [10.74, -3.554, 15.728], [2.299, 0.902, 18.103], [5.924, -0.374, 18.16], [9.241, 2.808, 18.026], [6.848, -4.512, 18.176], [9.932, -1.544, 18.093], [2.997, -3.437, 18.102], [10.64, -5.793, 18.181], [13.834, -2.806, 18.11], [4.523, 1.526, 19.799], [8.367, 0.335, 19.551], [1.417, -1.504, 19.538], [9.166, -3.91, 19.764], [12.288, -0.918, 19.623], [5.254, -2.741, 19.759], [13.038, -5.138, 19.68], [6.014, -6.959, 19.606], [-0.13, 0.53, 22.134], [3.764, -0.678, 22.134], [6.917, 2.341, 22.134], [4.504, -4.904, 22.134], [7.657, -1.885, 22.134], [10.811, 1.133, 22.134], [8.397, -6.111, 22.134], [11.551, -3.093, 22.134], [2.219, 1.133, 23.645], [6.113, -0.074, 23.645], [9.266, 2.944, 23.645], [6.853, -4.3, 23.645], [10.006, -1.282, 23.645], [2.959, -3.093, 23.645], [10.746, -5.508, 23.645], [13.9, -2.489, 23.645], [4.568, 1.737, 25.916], [8.462, 0.53, 25.916], [1.415, -1.282, 25.916], [9.202, -3.696, 25.916], [12.355, -0.678, 25.916], [5.308, -2.489, 25.916], [13.095, -4.904, 25.916], [6.048, -6.715, 25.916], [-0.13, 0.53, 27.426], [3.764, -0.678, 27.426], [6.917, 2.341, 27.426], [4.504, -4.904, 27.426], [7.657, -1.885, 27.426], [10.811, 1.133, 27.426], [8.397, -6.111, 27.426], [11.551, -3.093, 27.426]]}, "run_times": ["search of a film's placings with PET-MAD (168 atoms): 185 s on 16 vCPUs (AMD EPYC).", "r²SCAN+rVV10 relaxation of a slab, 5 runs (48 to 168 atoms): 33 to 533 s each on 16 vCPUs (AMD EPYC).", "r²SCAN+rVV10 levels of a slab (168 atoms): 186 s on 16 vCPUs (AMD EPYC)."]}